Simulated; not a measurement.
{"formula": "CdSnAsP", "space_group": "I2_12_12_1", "property": "phonon spectrum", "method": {"name": "harmonic phonons by finite displacements in r²SCAN+rVV10", "program": "The DFT code for the forces and phonopy 4.13 for the dynamical matrices, with our own scripts for the force constants, their interpolation and the sums", "known_error": "In our tests of r²SCAN on insulators without moments, the highest optical frequency at Γ, without any longitudinal shift, was typically 1.3% from the measured one (91 crystals) and the entropy at 298 K 1.2% (62), with nine in ten within about 6 and 4%, but one soft polar mode was 30% too low. Those tests had phonopy's usual interpolation, and not this one, which hasn't been tested against measurement. It's least sure for the softest sound waves, which it can make too stiff or too soft, and so for the displacements, above all in layers, chains or molecules."}, "notes": ["The force constants are from frozen waves at 5 distinct wavevectors, on a superlattice that is at least 11 Å across.", "The LO–TO splitting is from Born charges and ε∞ found by perturbation theory with r²SCAN.", "The optical frequencies at Γ are without the shift of the longitudinal modes.", "The sums over the modes are given whether or not the crystal survives to each temperature, and leave out anharmonicity and thermal expansion.", "An instability between the calculated wavevectors could be missed, as could a weak one to a uniform strain.", "The Debye temperature is that of a Debye spectrum with the same mean frequency, and can lie far from the usual one, which rests on the sound waves.", "Wavevectors q are in the reciprocal axes of the conventional cell.", "The values leave out spin–orbit coupling."], "caution": "The crystal's structure or ground state is in some doubt; see the notes after the results.", "values": {"has_imaginary_modes": false, "highest_frequency_cm-1": 336, "optical_frequencies_at_gamma_cm-1": [49, 51, 66, 70, 80, 89, 138, 145, 167, 194, 197, 205, 216, 224, 234, 275, 278, 306, 317, 325, 329], "highest_longitudinal_frequency_at_gamma_cm-1": 336, "frequencies_at_zone_boundary_cm-1": {"q = (0, 0, 1)": [41, 48, 48, 53, 55, 56, 57, 63, 105, 114, 152, 163, 194, 202, 207, 229, 231, 232, 273, 287, 311, 312, 325, 335], "q = (1/2, 1/2, 0)": [41, 41, 45, 46, 50, 56, 76, 77, 124, 127, 148, 152, 196, 197, 212, 213, 231, 231, 277, 282, 309, 312, 327, 331], "q = (1/2, 0, 1/2)": [46, 49, 52, 62, 66, 69, 81, 83, 111, 112, 140, 143, 186, 204, 206, 216, 230, 235, 276, 278, 312, 316, 331, 335], "q = (0, 1/2, 1/2)": [48, 48, 57, 57, 62, 72, 77, 84, 112, 114, 140, 140, 196, 196, 210, 212, 233, 237, 260, 295, 313, 320, 321, 336]}, "dispersion_cm-1": {"(ζ, 0, 0)": {"ζ = 0": [0, 0, 0, 49, 51, 66, 70, 80, 89, 140, 145, 167, 194, 197, 205, 216, 230, 234, 278, 282, 306, 317, 329, 336], "ζ = 1/4*": [30, 32, 49, 53, 58, 65, 72, 80, 89, 137, 140, 159, 188, 201, 205, 216, 230, 234, 277, 280, 309, 316, 330, 336], "ζ = 1/2*": [45, 50, 50, 56, 66, 76, 77, 82, 105, 125, 129, 149, 186, 204, 206, 216, 231, 236, 276, 278, 312, 315, 332, 335], "ζ = 3/4*": [46, 50, 51, 54, 63, 64, 67, 69, 110, 118, 140, 157, 191, 203, 206, 223, 230, 235, 275, 284, 312, 312, 329, 334], "ζ = 1": [41, 48, 48, 53, 55, 56, 57, 63, 105, 114, 152, 163, 194, 202, 207, 229, 231, 232, 273, 287, 311, 312, 325, 335]}, "(0, ζ, 0)": {"ζ = 0": [0, 0, 0, 49, 51, 66, 70, 80, 89, 138, 146, 167, 194, 200, 205, 216, 224, 239, 275, 278, 317, 321, 325, 329], "ζ = 1/4*": [30, 33, 51, 55, 55, 64, 73, 79, 87, 136, 142, 158, 195, 198, 208, 211, 227, 239, 265, 289, 315, 321, 321, 333], "ζ = 1/2*": [47, 50, 50, 55, 67, 73, 78, 80, 105, 127, 131, 145, 194, 198, 208, 213, 232, 238, 260, 295, 313, 320, 321, 336], "ζ = 3/4*": [45, 52, 52, 55, 60, 64, 65, 69, 112, 117, 144, 151, 194, 201, 207, 221, 233, 235, 266, 292, 310, 317, 323, 335], "ζ = 1": [41, 48, 48, 53, 55, 56, 57, 63, 105, 114, 152, 163, 194, 202, 207, 229, 231, 232, 273, 287, 311, 312, 325, 335]}, "(0, 0, ζ)": {"ζ = 0": [0, 0, 0, 49, 51, 66, 70, 80, 89, 138, 145, 167, 197, 198, 205, 221, 224, 234, 275, 287, 306, 317, 325, 336], "ζ = 1/4*": [16, 16, 29, 49, 51, 65, 68, 76, 85, 140, 149, 162, 196, 198, 205, 223, 225, 234, 275, 287, 306, 316, 325, 336], "ζ = 1/2*": [30, 31, 49, 51, 54, 64, 64, 69, 76, 146, 149, 155, 195, 200, 205, 226, 227, 233, 274, 287, 308, 315, 325, 335], "ζ = 3/4*": [39, 42, 49, 51, 55, 59, 61, 68, 85, 132, 150, 161, 195, 201, 207, 228, 230, 233, 273, 287, 310, 313, 325, 335], "ζ = 1": [41, 48, 48, 53, 55, 56, 57, 63, 105, 114, 152, 163, 194, 202, 207, 229, 231, 232, 273, 287, 311, 312, 325, 335]}}, "density_of_states": {"bin_width_cm-1": 20, "percent_of_modes": [0, 2, 17, 13, 3, 2, 6, 7, 0, 6, 10, 9, 0, 5, 4, 8, 8]}, "mean_frequency_cm-1": 171, "mean_frequency_by_element_cm-1": {"Cd": 99, "Sn": 135, "As": 172, "P": 279}, "debye_temperature_of_the_mean_frequency_K": 329, "widest_gap_cm-1": 21, "branch_groups": [{"branches": 12, "range_cm-1": [0, 167], "kinetic_energy_percent": {"Cd": 43, "Sn": 37, "As": 15}}, {"branches": 6, "range_cm-1": [186, 239], "kinetic_energy_percent": {"As": 70, "Sn": 19}}, {"branches": 2, "range_cm-1": [260, 295], "kinetic_energy_percent": {"P": 87}}, {"branches": 4, "range_cm-1": [306, 336], "kinetic_energy_percent": {"P": 87, "Sn": 11}}], "zero_point_energy_meV_per_atom": 31.9, "vibrational_free_energy_meV_per_atom": {"50 K": 31, "100 K": 26, "200 K": 4, "298 K": -29, "600 K": -171, "1000 K": -418}, "vibrational_entropy_J_per_K_mol_atoms": {"50 K": 5.9, "100 K": 14.2, "200 K": 27.1, "298 K": 36.1, "600 K": 52.8, "1000 K": 65.4}, "isochoric_heat_capacity_J_per_K_mol_atoms": {"50 K": 8.7, "100 K": 15.5, "200 K": 21.4, "298 K": 23.2, "600 K": 24.5, "1000 K": 24.8}, "isochoric_specific_heat_at_298_K_J_per_g_K": 0.275, "mean_on_site_force_constant_N_per_m": {"Cd": 92, "Sn": 174, "As": 152, "P": 154}, "rms_displacement_along_one_axis_at_298_K_Å": {"Cd": 0.127, "Sn": 0.101, "As": 0.105, "P": 0.104}, "rms_displacement_along_one_axis_at_0_K_Å": {"Cd": 0.046, "Sn": 0.039, "As": 0.043, "P": 0.051}, "rms_displacement_by_axis_at_298_K_Å": {"Cd": {"a": 0.127, "b": 0.124, "c": 0.129}, "Sn": {"a": 0.103, "b": 0.101, "c": 0.097}, "As": {"a": 0.105, "b": 0.106, "c": 0.105}, "P": {"a": 0.103, "b": 0.101, "c": 0.106}}}, "structure": {"cell": {"a": 5.967, "b": 6.04, "c": 11.78}, "sites": [["Cd", "4c", 0, 0.25, 0.1157], ["Sn", "4c", 0, 0.25, 0.6237], ["As", "4a", 0.2479, 0, 0.25], ["P", "4b", 0.25, 0.5122, 0]], "relaxed_in": "r²SCAN+rVV10", "starting_structure": "a calculated one, made by putting other elements into a structure from the Materials Project or the Crystallography Open Database and relaxing it with the learned potential PET-OMat"}, "ground_state": {"method": "r²SCAN+rVV10", "program": "dft", "energy_above_hull_meV_per_atom": 4, "magnetic_order": "none"}, "notes_on_the_results": {"notes": ["For the interpolation, each force constant, apart from the dipoles' part, which is summed by Ewald's method, is shared among its pair's periodic images, with weights that fall as the seventh power of their distance, and the shares are then adjusted to meet Born and Huang's conditions of rotational invariance and zero stress. That leaves the modes at the superlattice's own wavevectors as they were calculated.", "The zone's boundary is listed only where a wave doubles the cell. The softest mode there has 72% of its kinetic energy on Cd and 26% on As. Cd moves furthest.", "The dispersion's lines are in the reciprocal axes of the conventional cell, and run from Γ up to the wave that doubles the primitive cell. A point with * is interpolated, which is least sure for the lowest branches, and can make a real mode imaginary, or an imaginary one real. At ζ = 0 the longitudinal modes have their shift for that direction.", "The remaining notes are on the crystal's structure and ground state.", "In r²SCAN+rVV10, a gap as narrow as this crystal's is often half the real one, or less."]}, "run_times": {"this_property": ["r²SCAN+rVV10 single point (8 atoms, 256 k-points): 26 s on 4 vCPUs (AMD EPYC).", "r²SCAN+rVV10 single point, 58 runs: from 12 s (8 atoms, 256 k-points) to 79 s (16 atoms, 128 k-points) on 16 vCPUs, summing to 29 min.", "r²SCAN DFPT permittivity and Born charges with their ground state (8 atoms, 200 k-points, further k-points of its own for the field's response): 2.2 min on 16 vCPUs (AMD EPYC).", "phonopy, phonon spectrum and thermal properties from given force constants (8 atoms): 3 s on 4 vCPUs (Intel Xeon).", "phonopy, phonon spectrum and thermal properties from given force constants (8 atoms): 15 s on 1 vCPU (Intel Xeon).", "phonopy, phonon density of states from given force constants (8 atoms): 6 s on 1 vCPU (Intel Xeon).", "phonopy, phonon dispersion from given force constants (8 atoms): 1 s on 1 vCPU (Intel Xeon).", "Together these used 8.3 vCPU-hours."]}}